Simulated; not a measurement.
{"formula": "EuB4O7", "space_group": "Pmn2_1", "property": "phonon spectrum", "method": {"name": "harmonic phonons by finite displacements in r²SCAN", "program": "The DFT code for the forces and phonopy 4.13 for the interpolation, with our own scripts for the force constants and sums", "known_error": "In our tests of r²SCAN on magnetic insulators, mostly with a U, the highest optical frequency at Γ, without any longitudinal shift, was typically 1% from the measured one and at worst 35% (17 crystals), and the entropy, which lacks the spins' part, up to 22% too low (4)."}, "notes": ["The force constants are from frozen waves at 8 distinct wavevectors, on a superlattice that is at least 8 Å across.", "The LO–TO splitting is from Born charges and ε∞ found by perturbation theory with PBEsol+U, on the crystal as relaxed in PBEsol+U, with a U of 8.8 eV on Eu, so the longitudinal modes and the highest frequency are less sure than the rest.", "The optical frequencies at Γ are without the shift of the longitudinal modes.", "On a superlattice under 10 Å across the displacements may be off by 5% or more, since it has few of the long waves on which they rest.", "The sums over the modes are given whether or not the crystal survives to each temperature, and leave out anharmonicity, thermal expansion and the spins' part.", "An instability between the calculated wavevectors could be missed, as could a weak one to a uniform strain.", "The Debye temperature is that of a Debye spectrum with the same mean frequency, and can lie far from the usual one, which rests on the sound waves.", "The dispersion's lines are in the reciprocal axes of the conventional cell, and run from Γ up to the wave that doubles the primitive cell. A point with * is interpolated, which is least sure for the lowest branches, and can make a real mode imaginary. At ζ = 0 the longitudinal modes have their shift for that direction. On a superlattice under 10 Å across, a low mode with * can be off by half or more, as one was in our test of HfVGe.", "Wavevectors q are in the reciprocal axes of the conventional cell.", "The remaining notes are on the crystal's structure and ground state.", "r²SCAN can make the volume of a compound of divalent Eu 5% too small.", "r²SCAN puts europium's filled 4f states too high, so the real gap may be much wider than r²SCAN's.", "r²SCAN can choose the wrong magnetic order, or give one to a crystal that really has none."], "caution": "The crystal's structure or ground state is in some doubt; see the notes after the results.", "values": {"has_imaginary_modes": false, "highest_frequency_cm-1": 1342, "optical_frequencies_at_gamma_cm-1": [78, 88, 119, 120, 128, 136, 165, 175, 258, 262, 276, 280, 282, 293, 299, 324, 360, 418, 431, 442, 446, 490, 498, 512, 515, 532, 553, 576, 607, 614, 623, 631, 634, 637, 641, 654, 703, 714, 717, 732, 746, 779, 786, 793, 797, 808, 810, 884, 886, 892, 928, 929, 947, 964, 970, 990, 996, 1010, 1040, 1055, 1061, 1064, 1066, 1099, 1108, 1150, 1152, 1209, 1341], "highest_longitudinal_frequency_at_gamma_cm-1": 1342, "frequencies_at_zone_boundary_cm-1": {"q = (1/2, 0, 0)": [65, 65, 70, 70, 98, 98, 128, 128, 148, 148, 201, 201, 265, 265, 286, 286, 305, 305, 349, 349, 418, 418, 435, 435, 509, 509, 523, 523, 548, 548, 571, 571, 615, 615, 627, 627, 641, 641, 703, 703, 713, 713, 736, 736, 783, 783, 800, 800, 808, 808, 889, 889, 910, 910, 939, 939, 970, 970, 994, 994, 1044, 1044, 1061, 1061, 1092, 1092, 1108, 1108, 1152, 1152, 1338, 1338], "q = (0, 1/2, 1/2)": [81, 81, 93, 93, 104, 104, 198, 198, 228, 228, 302, 302, 323, 323, 328, 328, 372, 372, 390, 390, 429, 429, 454, 454, 478, 478, 497, 497, 537, 537, 563, 563, 585, 585, 586, 586, 623, 623, 630, 630, 688, 688, 707, 707, 753, 753, 782, 782, 825, 825, 863, 863, 886, 886, 911, 911, 990, 990, 1067, 1067, 1095, 1095, 1105, 1105, 1135, 1135, 1149, 1149, 1210, 1210, 1212, 1212], "q = (1/2, 1/2, 1/2)": [82, 82, 93, 93, 104, 104, 203, 203, 226, 226, 292, 292, 319, 319, 350, 350, 358, 358, 393, 393, 416, 416, 459, 459, 485, 485, 500, 500, 543, 543, 559, 559, 576, 576, 596, 596, 607, 607, 644, 644, 677, 677, 715, 715, 748, 748, 794, 794, 812, 812, 871, 871, 887, 887, 907, 907, 988, 988, 1068, 1068, 1094, 1094, 1103, 1103, 1136, 1136, 1150, 1150, 1210, 1210, 1212, 1212], "q = (0, 0, 1/2)": [85, 85, 89, 89, 114, 114, 202, 202, 224, 224, 236, 236, 281, 281, 281, 281, 311, 311, 395, 395, 428, 428, 443, 443, 491, 491, 501, 501, 536, 536, 540, 540, 613, 613, 635, 635, 669, 669, 676, 676, 697, 697, 701, 701, 749, 749, 755, 755, 820, 820, 844, 844, 938, 938, 965, 965, 1004, 1004, 1034, 1034, 1036, 1036, 1063, 1063, 1134, 1134, 1178, 1178, 1192, 1192, 1208, 1208], "q = (1/2, 0, 1/2)": [86, 86, 88, 88, 114, 114, 197, 197, 225, 225, 237, 237, 272, 272, 294, 294, 314, 314, 392, 392, 425, 425, 440, 440, 480, 480, 516, 516, 530, 530, 547, 547, 618, 618, 628, 628, 659, 659, 680, 680, 697, 697, 706, 706, 744, 744, 762, 762, 816, 816, 848, 848, 928, 928, 975, 975, 997, 997, 1028, 1028, 1044, 1044, 1061, 1061, 1134, 1134, 1187, 1187, 1197, 1197, 1198, 1198], "q = (0, 1/2, 0)": [88, 92, 93, 97, 105, 111, 178, 192, 198, 232, 236, 243, 249, 292, 300, 317, 342, 354, 391, 406, 410, 417, 428, 432, 440, 452, 455, 528, 542, 546, 563, 577, 600, 607, 633, 636, 659, 667, 673, 683, 701, 704, 719, 735, 740, 759, 783, 790, 801, 816, 894, 897, 905, 908, 938, 969, 971, 996, 1000, 1010, 1013, 1022, 1065, 1094, 1105, 1125, 1164, 1181, 1195, 1198, 1207, 1225], "q = (1/2, 1/2, 0)": [90, 90, 94, 94, 108, 108, 185, 185, 195, 195, 252, 252, 282, 282, 301, 301, 374, 374, 383, 383, 409, 409, 422, 422, 433, 433, 512, 512, 536, 536, 585, 585, 595, 595, 633, 633, 662, 662, 680, 680, 706, 706, 722, 722, 759, 759, 774, 774, 811, 811, 892, 892, 914, 914, 954, 954, 985, 985, 996, 996, 1013, 1013, 1087, 1087, 1114, 1114, 1172, 1172, 1199, 1199, 1215, 1215]}, "dispersion_cm-1": {"(ζ, 0, 0)": {"ζ = 0": [0, 0, 0, 78, 88, 119, 120, 128, 165, 171, 175, 258, 262, 276, 280, 282, 293, 299, 324, 360, 418, 431, 443, 446, 490, 498, 512, 515, 532, 553, 575, 607, 614, 623, 631, 634, 637, 647, 667, 703, 714, 717, 732, 746, 782, 786, 797, 800, 808, 811, 886, 892, 897, 929, 929, 947, 964, 977, 990, 996, 1040, 1055, 1060, 1064, 1066, 1099, 1108, 1120, 1150, 1152, 1322, 1341], "ζ = 1/4*": [38, 39, 58, 76, 84, 115, 122, 129, 155, 164, 177, 240, 260, 271, 283, 285, 298, 301, 337, 357, 417, 427, 436, 441, 500, 509, 513, 514, 543, 550, 567, 603, 612, 616, 623, 632, 638, 646, 686, 706, 712, 717, 732, 743, 783, 785, 798, 800, 807, 810, 887, 891, 901, 922, 932, 946, 966, 975, 991, 996, 1041, 1050, 1060, 1062, 1077, 1102, 1104, 1116, 1151, 1152, 1328, 1341], "ζ = 1/2": [65, 65, 70, 70, 98, 98, 128, 128, 148, 148, 201, 201, 265, 265, 286, 286, 305, 305, 349, 349, 418, 418, 435, 435, 509, 509, 523, 523, 548, 548, 571, 571, 615, 615, 627, 627, 641, 641, 703, 703, 713, 713, 736, 736, 783, 783, 800, 800, 808, 808, 889, 889, 910, 910, 939, 939, 970, 970, 994, 994, 1044, 1044, 1061, 1061, 1092, 1092, 1108, 1108, 1152, 1152, 1338, 1338]}, "(0, ζ, 0)": {"ζ = 0": [0, 0, 0, 78, 88, 119, 128, 136, 154, 165, 175, 258, 262, 276, 280, 282, 293, 302, 324, 360, 418, 431, 442, 446, 490, 498, 512, 516, 532, 557, 575, 607, 614, 627, 631, 634, 637, 641, 654, 703, 714, 726, 732, 746, 779, 793, 797, 808, 810, 838, 884, 886, 924, 928, 929, 963, 970, 990, 996, 997, 1010, 1040, 1059, 1061, 1066, 1099, 1108, 1150, 1152, 1190, 1209, 1342], "ζ = 1/4*": [74, 77, 90, 92, 104, 104, 143, 151, 206, 214, 230, 233, 255, 264, 272, 290, 295, 334, 366, 388, 408, 417, 432, 461, 473, 482, 492, 504, 536, 548, 568, 587, 593, 617, 636, 640, 653, 657, 676, 683, 714, 728, 740, 753, 753, 775, 783, 790, 802, 814, 883, 888, 912, 917, 945, 965, 966, 988, 999, 1009, 1012, 1037, 1054, 1084, 1105, 1112, 1129, 1148, 1172, 1202, 1209, 1285], "ζ = 1/2": [88, 92, 93, 97, 105, 111, 178, 192, 198, 232, 236, 243, 249, 292, 300, 317, 342, 354, 391, 406, 410, 417, 428, 432, 440, 452, 455, 528, 542, 546, 563, 577, 600, 607, 633, 636, 659, 667, 673, 683, 701, 704, 719, 735, 740, 759, 783, 790, 801, 816, 894, 897, 905, 908, 938, 969, 971, 996, 1000, 1010, 1013, 1022, 1065, 1094, 1105, 1125, 1164, 1181, 1195, 1198, 1207, 1225]}, "(0, 0, ζ)": {"ζ = 0": [0, 0, 0, 79, 88, 119, 120, 136, 158, 165, 175, 258, 262, 276, 280, 282, 293, 299, 324, 363, 418, 431, 442, 446, 490, 498, 512, 515, 532, 553, 576, 607, 614, 623, 631, 637, 641, 646, 654, 705, 714, 717, 746, 779, 786, 793, 797, 799, 811, 839, 884, 892, 897, 928, 929, 947, 964, 970, 996, 1010, 1039, 1055, 1061, 1064, 1066, 1081, 1099, 1110, 1152, 1209, 1215, 1341], "ζ = 1/4*": [73, 80, 81, 98, 101, 109, 149, 154, 210, 229, 235, 235, 263, 266, 275, 279, 280, 328, 360, 368, 392, 423, 449, 449, 483, 485, 499, 510, 538, 573, 573, 581, 612, 622, 633, 635, 637, 651, 676, 698, 702, 704, 735, 746, 752, 756, 789, 793, 802, 841, 844, 850, 916, 941, 943, 954, 986, 1008, 1020, 1032, 1041, 1042, 1047, 1075, 1096, 1111, 1122, 1141, 1175, 1204, 1208, 1285], "ζ = 1/2": [85, 85, 89, 89, 114, 114, 202, 202, 224, 224, 236, 236, 281, 281, 281, 281, 311, 311, 395, 395, 428, 428, 443, 443, 491, 491, 501, 501, 536, 536, 540, 540, 613, 613, 635, 635, 669, 669, 676, 676, 697, 697, 701, 701, 749, 749, 755, 755, 820, 820, 844, 844, 938, 938, 965, 965, 1004, 1004, 1034, 1034, 1036, 1036, 1063, 1063, 1134, 1134, 1178, 1178, 1192, 1192, 1208, 1208]}}, "density_of_states": {"bin_width_cm-1": 100, "percent_of_modes": [6, 5, 9, 8, 9, 9, 11, 10, 7, 7, 9, 8, 3, 0]}, "mean_frequency_cm-1": 640, "mean_frequency_by_element_cm-1": {"Eu": 100, "B": 843, "O": 601}, "debye_temperature_of_the_mean_frequency_K": 1228, "widest_gap_cm-1": 0, "zero_point_energy_meV_per_atom": 119.0, "vibrational_free_energy_meV_per_atom": {"50 K": 119, "100 K": 118, "200 K": 114, "298 K": 105, "600 K": 53, "1000 K": -63}, "vibrational_entropy_J_per_K_mol_atoms": {"50 K": 0.7, "100 K": 2.3, "200 K": 6.3, "298 K": 10.5, "600 K": 22.2, "1000 K": 33.2}, "isochoric_heat_capacity_J_per_K_mol_atoms": {"50 K": 1.4, "100 K": 3.7, "200 K": 8.5, "298 K": 12.8, "600 K": 20.0, "1000 K": 22.9}, "isochoric_specific_heat_at_298_K_J_per_g_K": 0.499, "mean_on_site_force_constant_N_per_m": {"Eu": 110, "B": 505, "O": 417}, "rms_displacement_along_one_axis_at_298_K_Å": {"Eu": 0.075, "B": 0.058, "O": 0.063}, "rms_displacement_along_one_axis_at_0_K_Å": {"Eu": 0.035, "B": 0.048, "O": 0.048}, "rms_displacement_by_axis_at_298_K_Å": {"Eu": {"a": 0.075, "b": 0.078, "c": 0.072}, "B": {"a": 0.058, "b": 0.058, "c": 0.058}, "O": {"a": 0.061, "b": 0.064, "c": 0.062}}}, "structure": {"cell": {"a": 10.723, "b": 4.43, "c": 4.237}, "sites": [["Eu", "2a", 0, 0.2101, 0], ["B", "4b", 0.1216, 0.6739, 0.4721], ["B", "4b", 0.2489, 0.822, 0.9969], ["O", "2a", 0, 0.7723, 0.5786], ["O", "4b", 0.1355, 0.7264, 0.1361], ["O", "4b", 0.1415, 0.3572, 0.544], ["O", "4b", 0.2222, 0.8681, 0.64]], "relaxed_in": "r²SCAN", "starting_structure": "a measured one from the Crystallography Open Database"}, "ground_state": {"method": "r²SCAN", "program": "dft", "energy_above_hull_meV_per_atom": 0, "magnetic_order": "ferromagnetic", "kind_of_order_is_decided_in_this_method": false}, "notes_on_the_results": {"notes": ["The zone's boundary is listed only where a wave doubles the cell. The softest mode there has 81% of its kinetic energy on Eu and 14% on O, and moves the atoms mostly along b. Eu moves furthest.", "The spectrum has no gap wider than 6 cm⁻¹.", "The forces are those of its calculated ferromagnetic order at 0 K.", "The remaining notes are on the crystal's structure and ground state.", "Going by its formulas, the lowest mixture of competing phases holds more trivalent Eu than the crystal does. r²SCAN binds that ion too weakly, and so puts the crystal too low against that mixture.", "The magnetic order is undecided, since the lowest states are too close to rank with confidence.", "The gap depends on the order: in r²SCAN and on the same k-points, another state, with opposed spins and no net moment, has a gap that is 0.21 eV wider."]}, "run_times": {"this_property": ["r²SCAN single point, 172 runs (spin-polarised): from 19 s (24 atoms, 128 k-points) to 2.0 min (48 atoms, 64 k-points) on 16 vCPUs, summing to 2.5 h.", "PBEsol+U single point (24 atoms, 60 k-points, spin-polarised): 20 s on 4 vCPUs (AMD EPYC).", "PBEsol+U single point (24 atoms, 196 k-points, spin-polarised): 18 s on 16 vCPUs (AMD EPYC).", "PBEsol+U relaxation (24 atoms, 60 k-points, spin-polarised, 5 steps): 22 s on 16 vCPUs (AMD EPYC).", "PBEsol+U single point with band energies, 2 runs (24 atoms, 196 k-points, spin-polarised): 21 s (bands at 14 k-points) and 22 s (bands at 87 k-points) on 16 vCPUs (AMD EPYC).", "PBEsol+U DFPT permittivity and Born charges with their ground state (24 atoms, 60 k-points, further k-points of its own for the field's response, spin-polarised): 26 s on 16 vCPUs (AMD EPYC).", "phonopy, phonon spectrum and thermal properties from given force constants (24 atoms): 6 s on 4 vCPUs (AMD EPYC).", "phonopy, phonon density of states from given force constants (24 atoms): 3 s on 4 vCPUs (AMD EPYC).", "phonopy, phonon dispersion from given force constants (24 atoms): 2 s on 4 vCPUs (AMD EPYC).", "Together these used 40 vCPU-hours."]}}